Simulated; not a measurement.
{"formula": "K2Cr3Cl2F6", "space_group": "P2_1/c", "property": "band gap and magnetic moments under pressure", "method": {"name": "r²SCAN+U (U = 1 eV on Cr), from cells of slightly less and more volume with the shape and atoms relaxed, at 0 K", "program": "dft", "known_error": "In our tests of r²SCAN on nine mostly stiff crystals without moments, the gap's dE/d ln V was on average 1.0 eV from the measured one and its dE/dP 7 meV per GPa, though a soft crystal's error per GPa can be many times that, and those tests say nothing of a magnet's slopes."}, "notes": ["The remaining notes are on the crystal's structure and ground state.", "In our tests on five chlorides and bromides, the gap in r²SCAN with a U was up to 1.5 eV too narrow. We have tested no fluoride, whose gap may be several eV too narrow.", "r²SCAN+U can choose the wrong magnetic order, or give one to a crystal that really has none."], "caution": "Some of these results are doubtful; see the notes after them.", "structure": {"cell": {"a": 6.574, "b": 11.192, "c": 7.419, "beta": 122.76}, "sites": [["K", "4e", 0.3013, 0.0491, 0.6405], ["Cr", "2a", 0, 0, 0], ["Cr", "4e", 0.1585, 0.7463, 0.2761], ["Cl", "4e", 0.3374, 0.1701, 0.0333], ["F", "4e", 0.0533, 0.5832, 0.2911], ["F", "4e", 0.1372, 0.6864, 0.0129], ["F", "4e", 0.259, 0.5924, 0.7451]], "relaxed_in": "r²SCAN+U (U = 1 eV on Cr)", "starting_structure": "a measured one from the Crystallography Open Database"}, "values": {"gap_slope_with_pressure_meV_per_GPa": 22.5, "gap_slope_with_log_volume_eV": -0.85, "least_direct_gap_slope_with_log_volume_eV": -0.87, "log_moment_slope_with_log_volume": 0.07, "hydrostatic_bulk_modulus_GPa": 37.7}, "ground_state": {"method": "r²SCAN+U", "program": "dft", "energy_above_hull_meV_per_atom": 0, "band_gap_eV": 2.16, "magnetic_order": "antiferromagnetic"}, "notes_on_the_results": {"notes": ["With 2% less and more volume (steps of 0.02 in ln V), and the shape and atoms relaxed, in the same magnetic order, the pressure changes by +0.80 and −0.71 GPa, which is a bulk modulus of 37.7 GPa. Each 1% of volume changes a by 0.30%, b by 0.31% and c by 0.17%, and the angles too.", "The r²SCAN+U gap changes by +14 meV when squeezed and by −20 meV when stretched, so dE/d ln V is −0.85 eV and dE/dP is 22.5 meV per GPa.", "The gap stays direct, so the least direct gap has nearly the same slope.", "The integral of the spin density's size, which is 0.92 μB per atom, changes by −0.14% when squeezed and by +0.13% when stretched, so d ln m/d ln V is 0.07.", "A slope of under 1 eV in the volume is within the method's error, so even its sign is unsure.", "The remaining notes are on the crystal's structure and ground state.", "The lowest calculated mixture of competing phases rests on the fitted energy of Cr, with which that metal's compounds are usually off by 0.1 eV for each of its atoms, and seldom by over 0.3. Alloys and other metal-rich compounds of Cr are left out in r²SCAN+U, and one of them might lower the mixture."]}, "run_times": {"this_property": ["r²SCAN+U relaxation in a fixed cell, 9 runs (52 atoms, 54 k-points, spin-polarised): from 74 s (2 steps) to 3.0 min (4 steps) on 16 vCPUs, summing to 16 min.", "r²SCAN+U single point with band energies, 3 runs (52 atoms, 54 k-points, bands at 23 k-points, spin-polarised): 60 to 79 s each on 16 vCPUs (AMD EPYC), summing to 3.3 min.", "Together these used 5.3 vCPU-hours."]}}